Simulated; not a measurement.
{"formula": "Mg2Ir5B2P", "space_group": "P4/mbm", "property": "electric field gradients and quadrupole couplings", "method": {"name": "r²SCAN", "program": "dft", "known_error": "These runs use's own PAW data, which differ from the ground state's."}, "notes": ["The gradients are for atoms at rest. Vzz is the tensor's principal value of largest size. A coupling is the size of eQVzz/h, for the isotope's tabulated quadrupole moment Q (Stone, IAEA, INDC(NDS)-0833, 2021). A site's number counts its element's sites in the structure's order.", "Spin–orbit coupling is left out, which can move the gradients at and beside Ir. In our tests it moved some heavy elements' by next to nothing, and Bi's in Bi₂Se₃ by over half."], "caution": "Some of these results are doubtful; see the notes after them.", "values": {"sites": {"Mg": {"Vzz_1e21_V_per_m2": 1.09, "asymmetry": 0.0, "isotope": "25Mg", "quadrupole_coupling_size_MHz": 5.26, "highest_NQR_line_MHz": 1.58}, "Ir1": {"Vzz_1e21_V_per_m2": -9.23, "asymmetry": 0.16, "Vzz_axis": "at right angles to c", "isotope": "191Ir", "quadrupole_coupling_size_MHz": 182, "highest_NQR_line_MHz": 91.4}, "Ir2": {"Vzz_1e21_V_per_m2": -5.87, "asymmetry": 0.77, "Vzz_axis": "at right angles to c", "isotope": "191Ir", "quadrupole_coupling_size_MHz": 116, "highest_NQR_line_MHz": 63.3}, "B": {"Vzz_1e21_V_per_m2": -0.3, "asymmetry": 0.88, "isotope": "11B", "quadrupole_coupling_size_MHz": 0.291, "highest_NQR_line_MHz": 0.163}, "P": {"Vzz_1e21_V_per_m2": 1.98, "asymmetry": 0.0}}}, "structure": {"cell": {"a": 9.286, "c": 2.925}, "sites": [["Mg", "4g", 0.1741, 0.6741, 0], ["Ir", "2c", 0, 0.5, 0.5], ["Ir", "8j", 0.0731, 0.2089, 0.5], ["B", "4g", 0.3735, 0.8735, 0], ["P", "2a", 0, 0, 0]], "relaxed_in": "r²SCAN", "starting_structure": "a calculated one from the Open Quantum Materials Database"}, "ground_state": {"method": "r²SCAN", "program": "dft", "energy_above_hull_meV_per_atom": 8, "magnetic_order": "none"}, "notes_on_the_results": {"notes": ["At Ir2, a coarser mesh of k-points changes the gradient by 7%.", "By Löwdin's projections in the DFT code, Ir1's d orbitals hold 8.07 electrons, and dxy + dx²−y² − (dxz + dyz)/2 − dz² is +0.29, with z along the axis of Vzz; Ir2's d orbitals hold 8.11 electrons, and dxy + dx²−y² − (dxz + dyz)/2 − dz² is −0.13, with z along the axis of Vzz. These counts move charge from anions to cations, so they compare only between sites with like neighbours, and to about 0.03 electron. A positive imbalance makes Vzz more positive, but uneven p orbitals, which aren't counted, often outweigh it.", "The gradient at Ir1 and Ir2 is less sure than the known error says.", "At Mg, B and P, a coarser mesh of k-points may change the gradient by up to a quarter, or by 0.04 × 10²¹ V/m² where it is small.", "Where the asymmetry is near 1, Vzz's sign and axis say little."]}, "run_times": {"this_property": ["r²SCAN single point with electric field gradients (20 atoms, 750 k-points): 2.5 min on 4 vCPUs (Intel Xeon).", "r²SCAN single point with electric field gradients on a coarser k-mesh as a check (20 atoms, 352 k-points): 65 s on 4 vCPUs (Intel Xeon).", "r²SCAN single point (20 atoms, 352 k-points): 15 s on 16 vCPUs (AMD EPYC).", "Together these used 19 vCPU-minutes."]}}